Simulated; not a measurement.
{"formula": "YScPd2Bi2", "space_group": "Pm", "property": "Bader charges", "method": {"name": "r²SCAN, with Bader's analysis of the density", "program": "our DFT code", "known_error": "In our tests on over 100 crystals, our DFT code's and VASP's mean charges of an element differed by 0.01 e in the median, and by about 0.3 e at most, in perchlorates, where our DFT code's match a calculation with all the electrons."}, "notes": ["Sites are numbered by element in the order of the structure's list, and are given only where an element's atoms differ by 0.05 e or more.", "A Bader charge is not an oxidation state: in a salt it's usually smaller, and in an alloy it also counts how the atoms share the space.", "Our own script averages the atoms' charges, and gives any maximum of the density on a bond between two like atoms of a non-metal or metalloid to those atoms.", "The values leave out spin–orbit coupling.", "The remaining notes are on the crystal's structure and ground state.", "The ground state's band edges weren't searched for again with spin–orbit coupling, so its gap with that may be too wide. The ground state's two gaps alone don't show whether spin–orbit coupling has inverted the bands.", "Without spin–orbit coupling, the gap in r²SCAN of a compound of Pb, Bi or Po can be far wider than the real one, as it is in PbTe and Bi₂Te₃."], "values": {"mean_charges_e": {"Y": 1.71, "Sc": 1.61, "Pd": -1.13, "Bi": -0.53}, "charges_of_unlike_sites_e": {"Bi1": -0.48, "Bi2": -0.53, "Bi3": -0.41, "Bi4": -0.52, "Bi5": -0.62, "Bi6": -0.49, "Bi7": -0.61, "Bi8": -0.57}, "mean_basin_volumes_Å3": {"Y": 16.2, "Sc": 12.6, "Pd": 24.2, "Bi": 32.7}}, "structure": {"cell": {"a": 9.308, "b": 4.654, "c": 13.958, "beta": 109.45}, "sites": [["Y", "1a", 0, 0, 0], ["Y", "1a", 0.2506, 0, 0.4981], ["Y", "1a", 0.5019, 0, -0.0001], ["Y", "1b", 0.1242, 0.5, 0.7475], ["Sc", "1a", 0.7479, 0, 0.4963], ["Sc", "1b", 0.3764, 0.5, 0.2497], ["Sc", "1b", 0.6254, 0.5, 0.7464], ["Sc", "1b", 0.8752, 0.5, 0.2504], ["Pd", "1a", 0.1864, 0, 0.8736], ["Pd", "1a", 0.441, 0, 0.3705], ["Pd", "1a", 0.6867, 0, 0.8681], ["Pd", "1a", 0.9314, 0, 0.3717], ["Pd", "1b", 0.0649, 0.5, 0.1315], ["Pd", "1b", 0.3211, 0.5, 0.6251], ["Pd", "1b", 0.568, 0.5, 0.1308], ["Pd", "1b", 0.8051, 0.5, 0.619], ["Bi", "1a", 0.1258, 0, 0.2512], ["Bi", "1a", 0.3789, 0, 0.7486], ["Bi", "1a", 0.6266, 0, 0.2505], ["Bi", "1a", 0.8691, 0, 0.7434], ["Bi", "1b", 0.2524, 0.5, 0.0035], ["Bi", "1b", 0.502, 0.5, 0.4949], ["Bi", "1b", 0.7506, 0.5, 0.9986], ["Bi", "1b", 0.9951, 0.5, 0.4963]], "relaxed_in": "r²SCAN", "starting_structure": "a calculated one from the Open Quantum Materials Database"}, "ground_state": {"method": "r²SCAN", "program": "our DFT code", "energy_above_hull_meV_per_atom": 9, "magnetic_order": "none"}, "run_times": {"this_property": ["Our DFT code, r²SCAN single point with Bader charges (24 atoms, 80 k-points): 67 s on 16 vCPUs (Intel Xeon)."]}}